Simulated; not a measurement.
{"formula": "Ti3Ir", "space_group": "Pm-3n", "property": "sound speeds, the Debye temperature, and rough estimates of the thermal conductivity", "method": {"name": "Christoffel's equation for sound, starting from the crystal as relaxed in AM05", "program": "VASP 6.6.1", "run_in": "AM05", "by_quantity": ["Debye temperature, longitudinal speed of sound, transverse speed of sound: AM05, from the elastic constants"], "in_general": "The elastic constants, from strained cells in the ground state's own method, give the speeds and the Debye temperature. Cahill's model gives the conductivity of a glass, and Slack's formula a rough one for the crystal, with no scattering calculated and the anharmonicity guessed from Poisson's ratio. In our test on 51 measured crystals, with r²SCAN's elastic constants, Slack's was typically off by a factor of 2.6, either way. The ground state's own program gives the stresses. Our own scripts fit the elastic constants to them, and apply the published formulas."}, "caution": "Some of these results are doubtful; see the notes after them.", "values": {"longitudinal_sound_speed_of_a_polycrystal_in_km/s": 4.64, "shear_sound_speed_of_a_polycrystal_in_km/s": 1.22, "Debye_mean_of_the_sound_speeds_in_km/s": 1.39, "highest_sound_speed_in_any_direction_in_km/s": 4.72, "lowest_sound_speed_in_any_direction_in_km/s": 1.09, "acoustic_impedance_of_a_polycrystal_in_MRayl": 42.6, "Debye_temperature_from_the_elastic_constants_in_K": 167, "least_lattice_thermal_conductivity_at_300_K_by_Cahill's_model_in_W/(m_K)": 0.59, "lattice_thermal_conductivity_at_300_K_by_Slack's_formula_in_W/(m_K)": null}, "structure": {"cell": {"a": 4.95}, "sites": [["Ti", "6c", 0.25, 0, 0.5], ["Ir", "2a", 0, 0, 0]], "relaxed_in": "AM05", "starting_structure": "a measured one from the Crystallography Open Database"}, "notes_on_the_results": {"notes": ["Sound, from the elastic constants by VASP's AM05: in a polycrystal 4.64 km/s lengthwise and 1.22 in shear, from a bulk modulus of 179 GPa, a shear modulus of 13.7 GPa and a density of 9.19 g/cm³. Its acoustic impedance is 42.6 MRayl.", "The three waves' speeds in km/s are 4.72, 1.09 and 1.09 along a. Over all directions they range from 1.09 to 4.72.", "Debye temperature: 167 K, from a mean speed of 1.39 km/s, which is over the single crystal's directions and weights the slowest waves most.", "Cahill's model gives 0.59 W/(m K) at 300 K for the conductivity that its lattice would have as a glass, which is roughly the least that it could have.", "In AM05 it is a metal, whose electrons carry and scatter heat, so Slack's estimate is left out.", "A strain moves atoms by up to 0.07 Å, so a constant may depend on the strain's size."]}, "run_times": {"this_calculation": ["The learned potential PET-OMat, finite-difference Hessian to precondition DFT's relaxation, 3 runs (8 atoms): 2 to 9 s each on 4 vCPUs, summing to 20 s.", "VASP, AM05 relaxation in a fixed cell for the elastic constants, 3 runs (8 atoms, 14×14×14 k-mesh): from 2.0 min (1 step) to 35 min (6 steps) on 16 vCPUs (AMD EPYC), summing to 55 min.", "VASP, AM05 single point for the elastic constants (8 atoms, 14×14×14 k-mesh): 88 s on 16 vCPUs (AMD EPYC).", "Together these used 15 vCPU-hours."]}}